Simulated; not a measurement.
{"formula": "K2PtCl6", "space_group": "Fm-3m", "property": "point defect", "of": {"defect": "S on Cl's site"}, "method": {"name": "HSE06 supercell at one k-point, with the atoms held where r²SCAN+rVV10 left them after a search in PBEsol, and corrected for its size", "program": "VASP 6.6.1, with our DFT code for the band gap and the permittivities, and pydefect 0.10.1 for the correction"}, "notes": ["Charges from +3 to −1 were calculated, in a supercell of 54 atoms whose images lie 11.8 Å apart. There, at one mean-value k-point, away from Γ, VASP relaxed 19 defect structures with PBEsol, and then, with r²SCAN+rVV10, the best at each charge that the defect held. A relaxation stops, often at its first step in the second functional, once it is predicted to gain under 4 meV more in the first or 8 meV in the second, and that gain is counted. One that runs out of steps may have up to 50 meV left. The size correction (after Kumagai and Oba) uses a static permittivity of 6.7.", "Each charge's spin was chosen at a k-point that splits degenerate levels, and in PBEsol unless another came close there, so a higher one may be the true one. Only the nearest neighbours are listed, so longer bonds may be left out.", "The remaining notes are on the crystal's structure and ground state.", "In our tests on compounds of Rh, Ir, Pd, Pt or Au with oxygen or a halogen, the gap in r²SCAN+rVV10 was typically 30 to 50% narrower than HSE06's, which may itself be too wide.", "With spin–orbit coupling a gap in r²SCAN+rVV10 is usually too narrow, so it needn't be nearer the real one than the gap without."], "caution": "Some of these results are doubtful; see the notes after them.", "structure": {"cell": {"a": 9.661}, "sites": [["K", "8c", 0.25, 0.25, 0.25], ["Pt", "4a", 0, 0, 0], ["Cl", "24e", 0.2407, 0, 0]], "relaxed_in": "r²SCAN+rVV10", "starting_structure": "a measured one from the Crystallography Open Database"}, "values": {"host_band_gap_eV": 3.07, "stable_charges": [1, 0, -1], "transition_levels": [{"charges": "+1/0", "above_valence_band_eV": 1.01, "below_conduction_band_eV": 2.06}, {"charges": "0/-1", "above_valence_band_eV": 2.8, "below_conduction_band_eV": 0.27}]}, "ground_state": {"method": "r²SCAN+rVV10", "program": "our DFT code", "energy_above_hull_meV_per_atom": 0, "magnetic_order": "none"}, "notes_on_the_results": {"notes": ["VASP then ran HSE06 on three of the defect's structures and on the perfect cell, with the atoms held. Those are the states that were stable in r²SCAN or might become so, and the hybrid hasn't tested any other charge. The valence-band top is the perfect cell's highest level, moved by r²SCAN's step from its k-point to the true top, and the gap of 3.1 eV is HSE06's by our DFT code. These values leave out spin–orbit coupling, which narrows the ground state's gap by 0.13 eV.", "As the Fermi level rises through the gap, the defect's charge goes from +1 to 0, then −1. (+1/0) lies 1.01 eV above the valence-band top and 2.06 eV below the conduction-band bottom. (0/−1) lies 2.80 eV above the valence-band top and 0.27 eV below the conduction-band bottom.", "Counting from the valence-band top, the study from r²SCAN+rVV10's energies, in the same gap, has (+1/0) at 1.17 eV; (0/−1) at 2.73 eV.", "At a charge of −1, it has 1 Pt at 2.33 Å and 4 K at 3.25 Å, where Cl had 1 Pt at 2.33 Å and 4 K at 3.42 Å. At a charge of 0, with one unpaired electron and 82% of the atoms' spin on one S, it has 1 Pt at 2.27 Å, where Cl had 1 Pt at 2.33 Å. At a charge of +1, with two unpaired electrons and 71% of the atoms' spin on one S, it has 1 Pt at 2.22 Å, where Cl had 1 Pt at 2.33 Å, and lies 0.3 Å off the site.", "In the study in r²SCAN, the last electron at a charge of −1 is bound hardly more deeply, if at all, than one that traps itself in the perfect crystal, which gains 0.26 eV with its self-interaction avoided. So it may belong or pass to the host, and that charge may not be stable. In such a compound of Pt, HSE06's gap may be too wide as well as too narrow, and the levels' depths err with it.", "The remaining notes are on the crystal's structure and ground state.", "An estimate puts this formula's other structure higher. It rests on a stored DFT result in our DFT code's r²SCAN, shifted by a fit to the scale of our DFT code's r²SCAN+rVV10. Only the shift depends on a structure that a learned potential relaxed."], "on_the_method": {"known_error": "Only two deep acceptors' levels were checked, which were 0.06 and 0.13 eV deeper than measured."}}, "run_times": {"this_property": ["Our DFT code, r²SCAN single point, 2 runs (9 atoms): 4 s (4×4×4 k-mesh) and 6 s (6×6×6 k-mesh) on 4 vCPUs (AMD EPYC).", "Our DFT code, r²SCAN single point with band energies, 2 runs (9 atoms, 4×4×4 k-mesh): 5 s (bands at 20 k-points) and 6 s (bands at 3 k-points) on 4 vCPUs (AMD EPYC).", "Our DFT code, HSE06 single point (9 atoms, 4×4×4 k-mesh): 14 s on 16 vCPUs (Intel Xeon).", "Our DFT code, r²SCAN single point with band energies (9 atoms, 5×5×5 k-mesh, bands at 4 k-points): 5 s on 4 vCPUs (Intel Xeon).", "Our DFT code, r²SCAN DFPT Γ-point phonons, permittivity and Born charges with their ground state (9 atoms, 4×4×4 k-mesh, further k-points of its own for the field's response): 19 s on 16 vCPUs (Intel Xeon).", "pydefect, finite-size charge corrections, 23 runs: 2 to 4 s each on 4 vCPUs, summing to 58 s.", "Its runs, timed or not, include those on the perfect crystal, and the semilocal search for the defect's structures."]}}